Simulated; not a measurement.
{"film": "amorphous Ga–Zn oxide (Ga:Zn = 1:1)", "defect": "one added H", "method": "Plane-wave PAW DFT in VASP 6.6.1, with the potentials In_d, Ga_d_GW, Zn, O and H, at 450 eV, in a periodic amorphous cell of about 72 metal atoms, made self-consistent at the one k-point (¼, ¼, ¼). Each run begins with a rough one in PBEsol, which in a charged cell gives a BRMIX warning, as it starts from neutral atoms. Every run is a single point at a structure that r²SCAN relaxed in our DFT code, in a cell that a learned potential had quenched. A defect's structure is a minimum from a search about one site. It needn't be the lowest there, nor its charge the stable one. The cell has one defect for about 100 O, and a uniform background cancels any charge. Its O are matched to the perfect film's by the least movement, which also names any vacant site, and a distance from the defect is from the nearest of that site and its H. r²SCAN and LAK are meta-GGAs, and HSE06 is a screened hybrid. A quadrupole coupling, as NMR sees it, is C_Q = eQV_zz/h, where V_zz is the largest principal value in size of the electric field gradient at the nucleus, with the atoms at rest and no spin. η is that tensor's asymmetry, from 0 to 1, and near 1 the sign of C_Q means little. Q is 2.85783 for ²H, −25.58 for ¹⁷O, 772 for ¹¹⁵In, 107 for ⁷¹Ga and 122 for ⁶⁷Zn, in mb (Pyykkö, Mol. Phys. 116, 1328, 2018), the last good to 8%. The cores are frozen, so their polarisation is left out. The atoms described are any H, any hydroxyl's O, the nearest metal to any H on metal and, where electrons are trapped, the nearby metal or pair of metals whose spheres gain most s electrons in r²SCAN. Beside an H, those must also match the metals that hold the electrons in our DFT code. If that leaves no O or no metal, the most changed one is added, which is that within 4 Å whose 1s level the defect moves most, up or down. In, Ga and Zn count as bonded to O within 2.65, 2.35 and 2.5 Å, and to H within 2.45, 2.2 and 2.25, and H to O within 1.3.", "film's_making": "The film is modelled by 8 cubic, periodic and stoichiometric cells of 162 atoms, with no surface and no hydrogen of their own. A learned potential cooled each from a melt, at 10 K/ps from 1,900 to 700 K, at no pressure. r²SCAN relaxed the cells to zero pressure, though a cube keeps a shear stress of about 1 GPa, and aged them: it put a vacancy (neutral, and +2) or a proton at each O, or a hydride beside each metal atom, relaxed, undid that and relaxed again, and kept any form that was over 0.04 eV lower with no O–O or metal–metal bond. A wider search can still find lower ones. A sputtered or ALD film isn't made so, and its structure may differ.", "known_errors": "Against PySCF's r²SCAN with all electrons in 11 small molecules, the gradients at In, Ga and Zn were on average 10 to 12% too small with the usual potentials, and 2 to 4% with semicore ones, which free the next s and p shells. With either they were about 4% too small at O, and 3% too large at H. In four cells of amorphous InGaZnO₄, semicore potentials raised In's by 10%, Ga's by 9% and Zn's by 4%. No value here is corrected for that. In five defects' cells with the usual potentials, a cutoff of 600 eV or four k-points moved an element's in r²SCAN by under 1% on average. No larger cell was tried, and no second code has repeated a film.", "lab_check": "Against seven measured couplings of Zn, Ga and O in crystalline oxides and hydroxides, r²SCAN's median miss was 20%, which misses our bar of 15%, LAK's 20% and HSE06's 18%. r²SCAN's were 20 to 26% too small at three Ga, 43% at the one Zn, and up to 17% too large at three O. With semicore potentials, which we tried afterwards, its median miss was 18%. We found none at In or H, or in a film.", "series": "Quadrupole couplings: added H atoms in amorphous Ga–Zn oxide (Ga:Zn = 1:1)", "cell": {"name": "cell 1, site 118", "atoms_with_no_defect": "Ga36 Zn36 O90", "side_Å": 12.61, "film's_density_g/cm³": 5.17}, "charge": "−1", "hydrogen_is": "a hydroxyl", "atoms_within_4_Å_of_the_defect_or_described_below,_by_their_numbers_in_this_cell,_xyz_in_Å": "H 162: 0.00 0.00 0.00; O 116: 0.85 0.14 0.46; O 142: -1.70 0.38 -0.79; Ga 35: -2.13 0.85 0.93; Ga 14: 1.92 -1.31 0.89; Zn 61: -0.42 1.66 -1.83; Zn 42: 0.88 1.76 1.69; O 72: -0.95 2.16 1.43; Zn 71: 1.91 1.62 -1.21; O 147: -1.84 -0.69 1.97; Zn 69: 1.54 -0.82 -2.24; O 114: 0.65 -2.34 1.74; Ga 19: -1.18 -2.36 1.47; Zn 49: -2.45 -1.29 -1.44; O 144: 2.77 -1.40 -0.78; O 118: -1.67 -2.73 -0.26; O 120: 2.26 2.57 0.54; O 146: 0.69 -2.56 -2.47; O 87: 1.35 1.08 3.39; O 126: 3.04 -0.88 2.27; O 159: -1.07 3.56 -1.36; O 139: -0.91 1.27 -3.67", "about_this_form": ["A wider search in r²SCAN has since found a lower form at this site and charge.", "Its H is bonded as at charge +1, and metals nearby trap the two further electrons. Except in Ga-rich films with no In, such forms nearly always lie over their site's form at +1 in HSE06, even with the Fermi level at the conduction edge."], "nuclei": [{"nucleus": "²H of atom 162", "is": "a hydroxyl's H", "neighbours_(and_how_many_O_each_metal_has)": "nearest O at 0.977 and 1.91 Å; its O has Ga at 1.85 Å (4 O), Zn at 2.03 Å (4 O), Zn at 2.47 Å (3 O)", "C_Q_MHz": {"r²SCAN": 0.248, "LAK": 0.247, "HSE06": 0.249}, "η": {"r²SCAN": 0.05, "LAK": 0.05, "HSE06": 0.05}}, {"nucleus": "¹⁷O of atom 116", "is": "a hydroxyl's O", "neighbours_(and_how_many_O_each_metal_has)": "Ga at 1.85 Å (4 O), Zn at 2.03 Å (4 O), Zn at 2.47 Å (3 O); H at 0.977 Å", "from_the_defect_Å": 0.98, "in_the_perfect_film": "Ga at 1.94 Å (4 O), Zn at 2.05 Å (4 O), Zn at 2.09 Å (5 O), Zn at 2.10 Å (5 O)", "moved_from_there_Å": 1.1, "in_the_perfect_film_in_r²SCAN": {"C_Q_MHz": -4.92, "η": 0.22}, "C_Q_MHz": {"r²SCAN": -6.71, "LAK": -6.97, "HSE06": -6.77}, "η": {"r²SCAN": 0.81, "LAK": 0.74, "HSE06": 0.84}}, {"nucleus": "⁶⁷Zn of atom 71", "is": "a metal with a share of the trapped electrons", "neighbours": "O at 2.02, 2.03 and 2.47 Å; nearest metal Zn at 2.41 Å", "from_the_defect_Å": 2.78, "in_the_perfect_film": "O at 1.99, 2.06, 2.09, 2.15 and 2.27 Å; nearest metal Zn at 2.81 Å", "moved_from_there_Å": 0.44, "s_electrons_gained_in_r²SCAN": 0.19, "in_the_perfect_film_in_r²SCAN": {"C_Q_MHz": 18.6, "η": 0.16}, "C_Q_MHz": {"r²SCAN": -32.2, "LAK": -33.0, "HSE06": -34.1}, "η": {"r²SCAN": 0.94, "LAK": 0.93, "HSE06": 0.89}}, {"nucleus": "⁶⁷Zn of atom 61", "is": "a metal with a share of the trapped electrons", "neighbours": "O at 1.95, 2.06 and 2.08 Å; nearest metal Zn at 2.41 Å", "from_the_defect_Å": 2.5, "in_the_perfect_film": "O at 1.97, 2.00, 2.09, 2.10 and 2.43 Å; nearest metal Ga at 2.89 Å", "moved_from_there_Å": 0.59, "s_electrons_gained_in_r²SCAN": 0.11, "in_the_perfect_film_in_r²SCAN": {"C_Q_MHz": -7.9, "η": 0.71}, "C_Q_MHz": {"r²SCAN": -12.8, "LAK": -13.1, "HSE06": -13.5}, "η": {"r²SCAN": 0.67, "LAK": 0.7, "HSE06": 0.71}}], "other_atoms_within_4_Å": {"columns": "the atom (and its neighbours), its distance from the defect in Å, C_Q in MHz in the perfect film in r²SCAN, the same here in r²SCAN, LAK and HSE06, and η here in r²SCAN", "rows": ["O 142 (GaZn2) 1.91 3.70 4.27 4.00 4.41 0.43", "Ga 35 (4 O) 2.48 -18.0 -18.4 -18.4 -19.3 0.88", "Ga 14 (4 O) 2.49 20.2 18.5 18.5 19.1 0.46", "Zn 42 (4 O) 2.59 43.3 24.2 24.8 24.8 0.38", "O 72 (GaZn2, was GaZn3) 2.76 4.02 4.99 4.73 5.12 0.29", "O 147 (Ga3) 2.78 5.40 5.40 4.97 5.64 0.44", "Zn 69 (3 O, was 4 O) 2.84 23.7 33.7 33.9 33.7 0.65", "O 114 (Ga2Zn) 2.99 6.06 6.42 6.10 6.54 0.48", "Ga 19 (4 O) 3.02 10.8 -7.3 -7.3 -7.7 0.83", "Zn 49 (4 O) 3.12 -10.9 -13.2 -13.3 -13.7 0.23", "O 144 (Ga2Zn, was Ga2Zn2) 3.19 -3.79 4.68 4.43 4.76 0.89", "O 118 (Ga2Zn) 3.21 5.75 5.67 5.26 5.88 0.55", "O 120 (GaZn3) 3.46 1.67 2.64 2.61 2.68 0.57", "O 146 (Ga2Zn) 3.62 5.86 5.71 5.28 5.93 0.24", "O 87 (GaZn2) 3.81 -4.60 -4.57 -4.30 4.75 1.00", "O 126 (Ga2Zn) 3.89 -5.19 4.99 -4.64 5.19 0.96", "O 159 (Ga2Zn2) 3.96 3.19 2.20 2.11 2.25 0.54", "O 139 (GaZn2) 3.99 5.34 4.83 4.45 5.02 0.88"]}, "run_times": ["r²SCAN ground state, with core levels and field gradients, in VASP, 2 runs (162 to 163 atoms): 476 to 800 s each on 16 vCPUs (AMD EPYC, Intel Xeon).", "LAK ground state, with core levels and field gradients, in VASP (163 atoms): 563 s on 16 vCPUs (Intel Xeon).", "HSE06 ground state, with core levels and field gradients, in VASP (163 atoms): 3,054 s on 16 vCPUs (AMD EPYC)."]}